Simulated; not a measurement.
{"formula": "Ba2Mg12Al5", "space_group": "R-3m", "property": "electric field gradients and quadrupole couplings", "method": {"name": "r²SCAN", "program": "dft", "known_error": "In our tests on 74 crystals, 83 quadrupole couplings of various elements lay typically 10% from the measured ones, and within 25% four times in five, though small ones can be far off."}, "notes": ["The gradients are for atoms at rest. Vzz is the tensor's principal value of largest size. A coupling is the size of eQVzz/h, for the isotope's tabulated quadrupole moment Q (Stone, IAEA, INDC(NDS)-0833, 2021). A site's number counts its element's sites in the structure's order."], "caution": "Some of these results are doubtful; see the notes after them.", "structure": {"cell": {"a": 10.287, "c": 14.918}, "sites": [["Ba", "6c", 0, 0, 0.327], ["Mg", "18f", 0.2904, 0, 0], ["Mg", "18h", 0.1634, 0.8366, 0.1788], ["Al", "6c", 0, 0, 0.0911], ["Al", "9d", 0.5, 0, 0.5]], "relaxed_in": "r²SCAN", "starting_structure": "a calculated one from the Alexandria database"}, "values": {"sites": {"Ba": {"Vzz_1e21_V_per_m2": -0.27, "asymmetry": 0.0, "isotope": "137Ba", "quadrupole_coupling_size_MHz": 1.52, "highest_NQR_line_MHz": 0.76}, "Mg1": {"Vzz_1e21_V_per_m2": 0.95, "asymmetry": 0.38, "isotope": "25Mg", "quadrupole_coupling_size_MHz": 4.59, "highest_NQR_line_MHz": 1.34}, "Mg2": {"Vzz_1e21_V_per_m2": 0.63, "asymmetry": 0.57, "isotope": "25Mg", "quadrupole_coupling_size_MHz": 3.02, "highest_NQR_line_MHz": 0.857}, "Al1": {"Vzz_1e21_V_per_m2": -1.34, "asymmetry": 0.0, "Vzz_axis": "along c (towards a neighbouring Al)", "isotope": "27Al", "quadrupole_coupling_size_MHz": 4.75, "highest_NQR_line_MHz": 1.42}, "Al2": {"Vzz_1e21_V_per_m2": 1.55, "asymmetry": 0.42, "Vzz_axis": "towards a neighbouring Al", "isotope": "27Al", "quadrupole_coupling_size_MHz": 5.49, "highest_NQR_line_MHz": 1.59}}}, "ground_state": {"method": "r²SCAN", "program": "dft", "energy_above_hull_meV_per_atom": 35, "magnetic_order": "none"}, "notes_on_the_results": {"notes": ["By Löwdin's projections, Al1's p orbital along the axis of Vzz holds 0.86 electrons, and the two across it 0.94 each on average; Al2's p orbital along the axis of Vzz holds 0.84 electrons, and the two across it 1.16 each on average. These counts move charge from anions to cations, so they compare only between sites with like neighbours, and to about 0.03 electron. In our tests such counts followed large changes of a gradient, but not always those of about 10%.", "At Ba, Mg1 and Mg2, a coarser mesh of k-points may change the gradient by up to a quarter, or by 0.04 × 10²¹ V/m² where it is small."]}, "run_times": {"this_property": ["r²SCAN single point with electric field gradients, 2 runs (19 atoms): 9 s (200 k-points) and 14 s (500 k-points) on 16 vCPUs (AMD EPYC).", "r²SCAN single point (19 atoms, 200 k-points): 13 s on 16 vCPUs (AMD EPYC).", "Together these used 9.6 vCPU-minutes."]}}